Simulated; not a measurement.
{"formula": "Y4C2BiS", "space_group": "P-6m2", "property": "orbital make-up of the electronic states", "method": {"name": "r²SCAN, with Löwdin's projections of the states", "program": "our DFT code", "known_error": "In our tests on 61 crystals, our DFT code and VASP agreed within 0.05 eV on a centre and 1 point on a share nine times in ten, but another choice of orbitals often changes a share by 10 to 60% of itself, and typically moves a centre by 0.1 eV, or by 0.3 for an early metal's d and 0.7 for a metal's p."}, "notes": ["Our DFT code projects the states on free atoms' orbitals, made orthogonal by Löwdin's method, and our own script averages over energy, so counts and shares are approximate.", "A shell's centre is the mean energy of the middle 80% of its filled states, over all its element's atoms, and its marks are the means around their 10% and 90% points. Its count includes its share of the bonds, so a formally empty shell has one too.", "Energies are from the Fermi level, and states are counted down to −17 eV. A shell may have gaps between its marks, so its centre is a mean and needn't be a level. Weight in a distant band can pull a mark far out, and the centre too.", "Densities of states are of both spins, and are converged to about 5%, except beside narrow peaks and in dips. Those at the Fermi level are averaged over about 0.1 eV, so beside a steep edge they take in its tail.", "The rest of the states lies in shells that aren't named, such as most elements' outer s, or in no orbital, as between the atoms. Most metals' empty p shells aren't projected on, so their neighbours' counts and shares take in part of that weight.", "The d shell of Y is wide enough to take in part of the neighbours' states, so its weight in the filled states and at the Fermi level can be too high.", "These states are calculated without spin–orbit coupling, which would split Bi 6p."], "structure": {"cell": {"a": 3.701, "c": 14.169}, "sites": [["Y", "2g", 0, 0, 0.3681], ["Y", "2h", "1/3", "2/3", 0.1808], ["C", "2i", "2/3", "1/3", 0.2712], ["Bi", "1a", 0, 0, 0], ["S", "1d", "1/3", "2/3", 0.5]], "relaxed_in": "r²SCAN", "starting_structure": "a calculated one from the Open Quantum Materials Database"}, "values": {"filled_shells": {"Y 4d": {"electrons_per_atom": 1.9, "centre_eV": null, "lower_mark_eV": null, "upper_mark_eV": -1.1}, "C 2p": {"electrons_per_atom": 3.4, "centre_eV": -1.74, "lower_mark_eV": -2.7, "upper_mark_eV": -1.3}, "Bi 6s": {"electrons_per_atom": 1.7, "centre_eV": -11.02, "lower_mark_eV": -12.0, "upper_mark_eV": -8.6}, "Bi 6p": {"electrons_per_atom": 3.5, "centre_eV": -2.59, "lower_mark_eV": -4.1, "upper_mark_eV": -0.9}, "S 3p": {"electrons_per_atom": 4.7, "centre_eV": -4.15, "lower_mark_eV": -5.2, "upper_mark_eV": -2.7}}, "states_at_the_fermi_level_per_eV_per_atom": 0.16, "mean_states_per_eV_per_atom_in_ranges_from_the_fermi_level": {"−1.5 to 0 eV": 0.45, "−0.3 to 0 eV": 0.17, "0 to 0.3 eV": 0.21, "0 to 1.5 eV": 0.37}, "shares_at_the_fermi_level_percent": {"Y 4d": 66, "Bi 6p": 27, "C 2p": 2, "Bi 6s": 1, "S 3p": 1, "the rest": 3}, "states_at_the_fermi_level_per_eV_per_atom_of_its_element": {"Y 4d": 0.21, "C 2p": 0.011, "Bi 6s": 0.011, "Bi 6p": 0.34, "S 3p": 0.009}}, "ground_state": {"method": "r²SCAN", "program": "our DFT code", "energy_above_hull_meV_per_atom": 37, "magnetic_order": "none"}, "notes_on_the_results": {"notes": ["Part of Y 4d lies far down, among the s bands, which pull its lower mark down to −9.3 eV, and can pull its centre too, which comes out at −2.96 eV, so neither is given as a value.", "Within 1.5 eV of the Fermi level the density of states, per eV and atom and averaged over about 0.1 eV, is highest (2.13) at the lower end of that range. Within 1.5 eV of the Fermi level it is lowest (0.084) at −0.70 eV."]}, "run_times": {"this_property": ["Our DFT code, r²SCAN single point with density of states (8 atoms, 363 k-points, 2,000-point k-mesh for the density of states): 43 s on 4 vCPUs (AMD EPYC)."]}}